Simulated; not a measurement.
{"step": "N–H + H on an anion → bare N + H₂, in a cell of charge +1", "site": "a dangling bond on N, backed by two Si", "place": "4.7 Å into the amorphous Si₂N₂O from interface 2, Si(001) under Si₂N₂O", "stack": "Si₂N₂O on Si(001)", "series": ["the step X–H + H on an anion → bare X + H₂, in a cell of charge +1 (X is the site's own atom), at the dangling bonds in a stack of Si₂N₂O on Si(001)"], "model": "The clean cell has 244 atoms and is 11.5 × 11.5 Å in the plane. It repeats 18 Å of Si and 10 Å of amorphous Si₂N₂O, with no vacuum. In the plane the Si has r²SCAN's lattice constant (a = 5.444 Å). The film is one small, fully bonded network of about 2.9 g/cm³, which stands in for the glass. The channel's atoms with one, two and three bonds to O or N number 2, 6 and 1 at interface 1, and 2, 6 and 1 at interface 2. The cell is one of 48 networks that were annealed by switching bonds under a model of springs, with eight H atoms on chosen sorts of site. The learned potential PET-MAD relaxed the lowest, and r²SCAN chose among eight for a low energy, a clean gap, a small field in the channel and a usual density. The first choice broke bonds as it aged, and this is a later one. The cell was aged until 47 anneals and pushes with PET-MAD proposed nothing that r²SCAN put 0.01 eV lower. r²SCAN then relaxed its atoms and its period. A real interface has many local structures, and this is only one.", "method": "Plane-wave PAW DFT in our DFT code, with waves that fade out about a cutoff of 510 eV and end at 561, the one k-point (¼, ¼, ¼) and 0.01 eV of Gaussian smearing. A model of springs sketched routes for this step, with its possible partners and the sides from which they meet. PET-MAD and another learned potential followed those, and proposed 4 routes. The meta-GGA r²SCAN took a single point at each one's top, and relaxed the ends of each, with all atoms free in a fixed lattice. It ran a climbing-image nudged elastic band of five inner images on 3 of them, and the one with about the lowest top is given, with a preference for the named bonds and for low ends. That path dipped under an end, so it was run again from the dip. The values in the screened hybrid HSE06 and the double range-separated hybrid HISS are single points on r²SCAN's structures. A charge's periodic images are removed by this study's own solution of Komsa and Pasquarello's model for layered dielectrics. A band edge is the bulk's in the same functional, lined up by the potential in its layer. Every functional's start, top and end were solved with a search for lower electronic states. This is one step at one site of one model, and another mechanism can be lower. The energies have no vibrations, tunnelling or temperature.", "known_errors": "Against 10 measured activation energies of H₂'s reaction with dangling bonds and of the H's loss, with zero-point terms, HSE06 was 0.35 eV off on average (16% of their size). That missed our marks, but beat predicting no change between like cases. The others' mean misses were: HISS 0.36 eV (17%), r²SCAN 0.39 eV (18%). At the Si and Ge of a channel, its barriers counted from H₂ in the gas were on average 0.33 eV too low (21%), and its energies to free an H atom 0.48 eV too high (18%). Some of the measured barriers count from H₂ dissolved in the oxide, which could move that first error by 0.1 eV (6%) either way. Those are all in Si, SiGe, SiC or SiO₂, and no other material's, passivant's or step's energy was checked. In 162 cases drawn at random, a wider search from another seed found a top over 0.1 eV lower in r²SCAN for 11, by up to 1.05 eV (65% of its barrier). In 124 cases, VASP's r²SCAN barrier on the same structures differed by 0.01 eV on average (0.9%).", "notes": ["In r²SCAN the path passes a well of at least 0.44 eV, so it is more than one step, and only one of its tops was climbed.", "The hybrids' values are single points on r²SCAN's path.", "In HSE06, HISS and r²SCAN the top has a hole in the stack's own bands, or on atoms further from the site. Its energy then may depend on this thin cell, so no barrier or reaction energy uses it.", "In HSE06, HISS and r²SCAN the end has two holes in the stack's own bands, or on atoms further from the site. Its energy then may depend on this thin cell, so no barrier or reaction energy uses it."], "conventions": "The reaction energy is the end's less the start's. Each is this route's own local minimum, with the reactants or the products side by side, and their lowest form can lie well under it. Atoms keep their numbers in the clean stack, but for added ones and the site's own H, which follow those, and z runs across the layers. Each near atom is given in one periodic image, so a bond may cross the cell's edge. An IAO charge is an atom's charge in our DFT code's intrinsic atomic orbitals. This thin cell's gap is wider than the bulk's, so it can hold a carrier on atoms that it would leave in a thick layer.", "bonds_in_r²SCAN": {"broken": ["N145–H246", "N167–H245"], "formed": ["H245–H246"]}, "paths": {"r²SCAN": {"note": "These energies are of the electronic state that the band followed. With the atoms unmoved, the search for lower states lowered the top by 0.30 eV. Only the start, top and end were searched.", "distance_along_it_angstrom": [0.0, 0.68, 2.5, 4.4, 6.25, 7.89, 9.55], "uncorrected_energy_eV": [0.0, 0.53, 2.46, 2.03, 3.83, 3.47, 3.39], "lengths_angstrom": {"N145–H246": [1.04, 1.28, 2.03, 2.79, 2.62, 2.5, 2.26], "N147–H246": [2.93, 2.91, 3.71, 4.59, 3.53, 2.92, 2.47], "N167–H245": [1.01, 1.02, 1.01, 1.01, 1.25, 2.05, 3.33], "H245–H246": [2.01, 1.75, 2.16, 2.9, 0.96, 0.74, 0.74]}}}, "hydrogen's_vibrations_in_r²SCAN": {"moving_atoms_with_all_others_held": ["H245", "H246"], "harmonic_modes_per_cm": {"start": [680, 976, 1091, 1145, 3061, 3376], "top": ["779i", 274, 637, 1032, 1249, 1610], "end": [347, 469, 554, 722, 821, 4388]}, "zero_point_energy_to_add_eV": {"barrier": {"H": -0.343, "D": -0.242}, "reverse_barrier": {"H": -0.155, "D": -0.11}, "reaction_energy": {"H": -0.188, "D": -0.133}}}, "electrons_in_HSE06": {"gap of Si, eV": 1.13, "start": {"iao_charges": {"H245": 0.3, "H246": 0.33, "N167": -1.03, "N147": -1.13}}, "top": {"iao_charges": {"H245": 0.19, "H246": 0.07, "N167": -0.97, "N147": -1.13}, "hirshfeld_spins": {"H246": 0.38, "N167": 0.25, "H245": 0.1}}, "end": {"iao_charges": {"H245": -0.05, "H246": 0.05, "N167": -1.18, "N147": -1.12}}}, "ends_in_r²SCAN": {"start": [{"atom": "H245", "bonds_angstrom": {"N167": 1.014}}, {"atom": "H246", "bonds_angstrom": {"N145": 1.036}}, {"atom": "N167", "bonds_angstrom": {"H245": 1.014, "Si179": 1.709, "Si219": 1.738}, "bond_angles_degrees": [109.7, 112.6, 115.6]}, {"atom": "N147", "bonds_angstrom": {"Si200": 1.713, "Si203": 1.736, "Si187": 1.744}, "bond_angles_degrees": [111.2, 120.0, 123.2]}], "end": [{"atom": "H245", "bonds_angstrom": {"H246": 0.741}}, {"atom": "H246", "bonds_angstrom": {"H245": 0.741}}, {"atom": "N167", "bonds_angstrom": {"Si179": 1.624, "Si219": 1.659}, "bond_angles_degrees": [109.9]}, {"atom": "N147", "bonds_angstrom": {"Si200": 1.706, "Si203": 1.724, "Si187": 1.757}, "bond_angles_degrees": [111.4, 121.7, 124.8]}]}, "near_atoms_in_r²SCAN_angstrom": {"start": {"H246": [0.69, -1.68, 0.11], "H245": [-1.15, -1.2, -0.55], "H178": [1.15, 0.7, -0.97], "N167": [-1.3, -1.73, 0.3], "O241": [0.05, 0.71, 2.1], "Si177": [1.94, -0.42, -1.47], "O220": [-0.85, -0.63, -2.28], "N145": [1.45, -1.94, -0.54], "O230": [1.42, 2.3, 0.73], "Si179": [-2.63, -1.15, 1.21], "Si185": [-2.45, -0.31, -2.55], "N147": [0.35, -1.81, 3.02], "Si203": [0.36, -0.14, 3.48], "Si219": [-1.44, -3.45, 0.11], "N140": [-3.46, 0.11, -1.27], "Si182": [0.95, -3.47, -1.54], "N163": [3.35, 0.58, 1.88], "Si197": [2.67, -3.09, 0.34], "N164": [-2.38, -1.68, 2.85], "Si187": [-1.09, -2.79, 2.97], "N171": [-1.16, -3.95, 1.7], "Si200": [1.74, -2.78, 3.28], "O228": [-2.93, -3.59, -0.45], "N124": [1.85, 0.11, 4.24], "Si217": [3.24, -0.33, 3.32], "O233": [-1.07, -3.66, 4.35], "N142": [1.63, -3.48, 4.9]}, "top, those over 0.1 Å from the start": {"H246": [0.0, 0.0, 0.0], "H245": [-0.52, -0.79, 0.1], "H178": [1.29, 0.78, -1.14], "O241": [0.02, 0.8, 2.23], "N145": [1.57, -1.98, -0.69], "Si185": [-2.39, -0.37, -2.46], "Si197": [2.63, -3.03, 0.27]}, "end, those over 0.1 Å from the start": {"H246": [1.04, -0.72, 0.96], "H245": [1.7, -0.4, 1.07], "H178": [1.16, 0.67, -1.1], "O241": [-0.11, 0.84, 2.27], "Si177": [1.91, -0.5, -1.51], "N145": [1.59, -2.04, -0.79], "Si179": [-2.55, -1.14, 1.12], "Si185": [-2.39, -0.38, -2.43], "Si219": [-1.38, -3.32, 0.07], "Si197": [2.62, -3.05, 0.22]}}, "other_routes_in_r²SCAN": ["Its top lies 0.00 eV over the given one's, and in it H246 starts bonded to Si197.", "Its top lies 0.00 eV over the given one's."], "run_times": ["r²SCAN relaxation in our DFT code (244 atoms): 43 s on 16 vCPUs (AMD EPYC).", "r²SCAN single point with a search for lower states in our DFT code, 5 runs (243 to 245 atoms): 87 to 625 s each on 16 vCPUs (AMD EPYC, AMD EPYC 9R45, Intel Xeon).", "sketches of the reaction's routes from a model of springs: 3 s on 2 vCPUs (AMD EPYC).", "searches for saddles and their ends with a learned potential, and not DFT (245 atoms): 83 s on one shared H100.", "r²SCAN single point in our DFT code, 4 runs (245 atoms): 44 to 236 s each on 16 vCPUs (AMD EPYC, Intel Xeon).", "r²SCAN relaxation of a reaction's end in our DFT code, 11 runs (243 to 245 atoms): 60 to 728 s each on 16 vCPUs (AMD EPYC, Intel Xeon, Intel Xeon Platinum 8488C).", "search of the reaction's routes with the learned potential PET-MAD (245 atoms): 1,527 s on 16 vCPUs (AMD EPYC).", "r²SCAN elastic band in our DFT code, 4 runs (245 atoms): 3,054 to 5,021 s each on 16 vCPUs (AMD EPYC, Intel Xeon).", "HSE06 single point with a search for lower states in our DFT code, 5 runs (243 to 245 atoms): 29 to 55 s each on one H100.", "HISS single point with a search for lower states in our DFT code, 5 runs (243 to 245 atoms): 44 to 77 s each on one H100.", "r²SCAN displacements of hydrogen in our DFT code, 3 runs (245 atoms): 320 to 1,042 s each on 16 vCPUs (AMD EPYC, Intel Xeon)."]}